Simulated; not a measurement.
{"formula": "ZnSb", "space_group": "P2_1/c", "property": "band gap", "method": {"name": "HSE06, without phonons or spin–orbit coupling, but for the values that name the coupling", "program": "dft", "known_error": "In our tests on 27 semiconductors to which it gave under 1 eV, HSE06 missed the measured gap by 0.2 eV on average."}, "notes": ["HSE06's band edges were sought on its k-mesh, at points where the ground state's bands lie at or near their edges, and where its own levels pointed to a narrower gap. So a place that symmetry doesn't fix is usually taken from those bands, and is only rough.", "The change that spin–orbit coupling makes to the gap is from HSE06 made self-consistent with it.", "In our tests on 16 gaps under 4 eV, HSE06 with the coupling was 0.2 eV narrower than measured on average, and it can be 1 eV narrower in an ionic crystal.", "Coordinates of k are in the reciprocal axes of the conventional cell."], "caution": "The crystal's structure or ground state is in some doubt; see the notes after the results.", "values": {"band_gap_eV": 0.54, "gap_type": "direct", "valence_top_at": "near k = (0.01, 0.34, 0.02)", "conduction_bottom_at": "near k = (0.01, 0.34, 0.02)", "least_direct_gap_eV": 0.54, "band_gap_with_spin_orbit_eV": 0.48, "least_direct_gap_with_spin_orbit_eV": 0.48}, "measured": ["Measured on ZnSb (Pbca): band gap 0.56 eV.", "Measured on ZnSb (orthorhombic Pbca): band gap 0.53 eV.", "Measured on ZnSb (orthorhombic, Pbca): band gap 0.56 eV (0 K)."], "structure": {"cell": {"a": 4.534, "b": 6.418, "c": 8.224, "beta": 122.83}, "sites": [["Zn", "4e", 0.2023, 0.0937, 0.1668], ["Sb", "4e", 0.1195, 0.6529, 0.1496]], "relaxed_in": "r²SCAN+rVV10", "starting_structure": "a calculated one from the Open Quantum Materials Database"}, "ground_state": {"method": "r²SCAN+rVV10", "program": "dft", "energy_above_hull_meV_per_atom": 6, "band_gap_eV": 0.22, "band_gap_with_spin_orbit_eV": 0.18, "magnetic_order": "none"}, "notes_on_the_results": {"notes": ["The coupling changes the ground state's gap by at most a third, and on average narrows its direct gaps by under a third of the least one, so the bands are taken not to be inverted by it.", "The remaining notes are on the crystal's structure and ground state.", "The crystal lies 6 meV per atom above another structure of this formula, a measured one (COD 9008882) in space group Pbca."]}, "run_times": {"this_property": ["HSE06 single point with band energies, 12 runs (8 atoms): from 14 s (40 k-points, bands at 7 k-points) to 27 s (72 k-points, bands at 15 k-points) on 16 vCPUs (AMD EPYC), summing to 4.0 min.", "HSE06+SOC single point with band energies, 3 runs (8 atoms, 54 k-points): from 2.0 min (bands at 9 k-points) to 2.5 min (bands at 10 k-points) on 16 vCPUs (AMD EPYC), summing to 6.7 min.", "Together these used 2.8 vCPU-hours."]}}